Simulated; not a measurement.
{"subject": "A step of wet etching: the Si–C bond of Si(OH)₃–CH₃, attacked in water by H₂SO₅, as an oxidant, with 3 further water molecules", "context": "The cluster is a free molecule that stands for one site of a low-k organosilicate, with no lattice to hold it. The etchant is met in sulfuric acid with H₂O₂. Clusters and etchants are crossed systematically, so this needn't be a workable etch, and one step's rate isn't a film's etch rate.", "cluster_smiles": "O[Si:1](O)(O)[CH3:2]", "etchant_smiles": "[OH:3][O:4]S(O)(=O)=O", "numbered_atoms": "1 is the centre, 2 leaves it, and 3 or an atom like it attacks, and parts from 4. Protons on N, O, S and halogens are free to move, so the names are of the starting forms.", "total_charge": 0, "method": {"search": "A learned potential (OrbMol-v2), with a correction for the solvent that we fitted to DFT, searched at random for the complexes, intermediates and saddles, with protons passing directly or by way of the other molecules. It kept only paths on which the named etchant breaks the named bond, though a water may bind the centre too, and which leave the cluster's other bonds whole. So an attack by another of the molecules, on another bond or on a capping group may be faster. Most of that search ran on a quicker network that we taught to copy the potential, which then refined the lowest. All structures are closed shells, so no path by way of radicals, or of the solid's own electrons and holes, was searched.", "structures_and_vibrations": "B3LYP-D4 in PySCF, in a C-PCM continuum of water with SMD's radii (but at least 2 Å for metals), then converged the lowest candidates, followed each saddle downhill to both its ends by relaxations in short steps, and gave the vibrations, by differences of its forces. Its basis is def2-SVP on H to F, and def2-TZVP on heavier atoms without the main groups' f functions, with diffuse functions on N, chalcogens and halogens. Every structure, vibration and energy here is from DFT or beyond. ", "energies": "Final energies are single points by PySCF, in the def2-TZVPD basis with density fitting, in SMD's continuum of water at 25 °C, with SMD18's radii for Br and I and at least 2 Å for each metal. Elements past Kr have def2's scalar-relativistic core potentials, and there is no other relativity, no spin–orbit coupling and no counterpoise correction. The second continuum is C-PCM, with 1.2 times the van der Waals radii (1.32 Å for H, and at least 2.4 Å for metals) and no surface tensions. The values in a vacuum are on the same structures. There most ions with two or more negative charges don't bind their last electrons, which only the basis holds in. CCSD(T) is a composite estimate of its basis limit in a vacuum, with ωB97M-V's solvation energy added: Hartree–Fock in quadruple zeta, MP2's correlation extrapolated from triple and quadruple zeta (both by PySCF), and Psi4's DLPNO-CCSD(T) less its local MP2 in triple zeta, with its normal cut-offs, but for a tight one on pairs and looser ones on triples. The bases are jun-cc-pV(n+d)Z for H, B to F and Al to Cl, cc-pwCVnZ for the d block, and aug-cc-pwCVnZ less its highest diffuse shell for the heavier p block, with core potentials from Cu on. The d block's outer cores and the heavier p block's d shells are correlated, and other cores are frozen. On 14 small reactions of ours, the local approximation was 0.014 eV (0.6% of their mean size) from canonical CCSD(T) on average, and at most 0.04 eV (3%), and bound every complex a little too weakly.", "charges_and_bond_orders": "Charges, Wiberg's bond orders (both in intrinsic atomic orbitals) and frontier levels are ωB97M-V's in SMD. Atoms are numbered by their lines in that point's own structure, and angles are in degrees.", "free_energies": "A free energy adds to each method's energy the zero-point and thermal terms of a rigid rotor and harmonic oscillator, with Grimme's free-rotor entropy for soft modes, at 1 mol/L. Each state is the lowest arrangement that was found for it, with no symmetry number or entropy of conformers, so values are for one bond. Changes of conformer and of hydrogen bonds, the moves of protons away from an intermediate's centre or within the reactants' and products' complexes, and a metal's uptake of water are all taken to be fast.", "barriers_and_rates": "The barrier is the largest rise in free energy along the path, from the separate reactants, their complex, or any intermediate that is reached before that rise's top. B3LYP-D4, with estimated thermal terms, judges which minima off the path are so reached. But where such a minimum seemed deep enough to raise the barrier, and its way in lay within about 30 kJ/mol of that top, ωB97M-V at 25 °C settles it for all methods. Every method's barrier is along the path that is lowest by ωB97M-V, which needn't be its own lowest. Rates are Eyring's, with no tunnelling or recrossing. The continuum is that of pure water at 25 °C at every temperature, which is a rough stand-in for a hot or concentrated bath, and its own entropy is counted in the energy. Bringing molecules together costs a gas's entropy here, so a barrier from the separate reactants probably grows too fast with temperature, by roughly 15 kJ/mol in 100 K, and these rates give no reliable activation energy."}, "known_errors": "These calculations missed their check against measurements, in every method. On 31 measured rates of molecules in water, ωB97M-V's barriers are 13 kJ/mol (17%) off on average, which is over a hundredfold in rate. It orders 49 of 53 clearly different pairs of molecules' rates rightly, but its differences are about as far off as the measured ones are large. Against 19 etch rates of Si, Ge and their compounds, each taken as one site's barrier, it's 27 kJ/mol (30%) off, and orders only 16 of 21 clear pairs rightly, so it doesn't predict selectivities. Its 22 activation energies are 30 kJ/mol (51%) too low on average. No molecule tested an oxidation, fluoride's attack on Si, or any bond of Si or Ge but Si–O, and nothing tested HfO₂, ZrO₂, a low-k film or any III–V compound but AlN. In our oxidations by peroxides, ωB97M-V is on average 14 kJ/mol (about 12% of the barrier) above CCSD(T) at 100 highest saddles whose O–O is over 1.7 Å, by up to 49, but on average level with it at 292 shorter ones. So a barrier with a long O–O is probably too high, and its choice between two mechanisms with unlike O–O lengths is unreliable. The products' complex is the lowest oxidised form that was found, which may lie further steps beyond the last saddle. In our own tests, three new searches in place of the one, with an earlier and less thorough way of following them up, moved 102 barriers by 4 kJ/mol (6%) on average, 13 of them by over 10, and by at most 26. Converging and vibrating the structures again in a triple-zeta basis on every atom moved 21 smaller cases' barriers by 1.2 kJ/mol (1.4%) on average, and by at most 4. The forces leave out the grid's response. Adding it, on a finer grid, moved 34 structures' free energies by 0.3 kJ/mol on average (0.4% of a typical barrier), and by at most 3.", "separate_reactants": {"about": "The zero of every level is the cluster alone at 1 mol/L, and the etchant together with its waters at 1 mol/L, each in the continuum. That leaves out the coming together of HSO₅⁻ and H₃O⁺ from a dilute bath, whose free energy is +20 kJ/mol by ωB97M-V at 1 mol/L, from three waters round each.", "cluster": {"centre": "Si2", "centre's_charge": 1.86, "centre's_neighbours": [{"atoms": "Si2–C1", "group": "CH₃, which leaves", "length_ang": 1.842, "bond_order": 0.79, "charge": -0.95}, {"atoms": "Si2–O3", "group": "OH", "length_ang": 1.65, "bond_order": 0.74, "charge": -0.92, "hydrogen_bonds_accepted": 0, "angle_from_the_leaving_atom": 114}, {"atoms": "Si2–O4", "group": "OH", "length_ang": 1.65, "bond_order": 0.74, "charge": -0.92, "hydrogen_bonds_accepted": 0, "angle_from_the_leaving_atom": 114}, {"atoms": "Si2–O5", "group": "OH", "length_ang": 1.651, "bond_order": 0.75, "charge": -0.92, "hydrogen_bonds_accepted": 0, "angle_from_the_leaving_atom": 106}], "highest_filled_eV": -11.13, "lowest_empty_eV": 0.699}, "etchant_with_its_waters": {"molecules": "HSO₅⁻ + H₃O⁺ + 2 H₂O", "highest_filled_eV": -10.793}}, "mechanism": "oxidation in several steps", "lowest_path_found": [{"point": "the reactants' complex", "molecules": "HSO₅⁻ + SiCH₆O₃ + H₃O⁺ + 2 H₂O", "free_energy_at_25_C_kJ_per_mol": {"ωB97M-V": 12.5, "PBE0-D3(BJ)": 7.4, "r²SCAN-D4": 6.8, "LC-ωPBE-D3(BJ)": 13.2, "ωB97M-V in C-PCM": 10.3}, "energy_without_thermal_terms_by_ωB97M-V_kJ_per_mol": -44.9, "centre": "Si2", "centre's_charge": 1.85, "centre's_neighbours": [{"atoms": "Si2–C5", "group": "CH₃, which leaves", "length_ang": 1.837, "bond_order": 0.82, "charge": -0.94}, {"atoms": "Si2–O1", "group": "OH", "length_ang": 1.65, "bond_order": 0.73, "charge": -0.88, "hydrogen_bonds_accepted": 1, "angle_from_the_leaving_atom": 113}, {"atoms": "Si2–O3", "group": "OH", "length_ang": 1.67, "bond_order": 0.69, "charge": -0.86, "hydrogen_bonds_accepted": 1, "angle_from_the_leaving_atom": 112}, {"atoms": "Si2–O4", "group": "OH", "length_ang": 1.639, "bond_order": 0.78, "charge": -0.92, "hydrogen_bonds_accepted": 0, "angle_from_the_leaving_atom": 109}]}, {"point": "saddle 1", "what": "Between the two ends of its descents, Si2–O6 forms, H24 moves from O6 to O12 and H28 moves from O14 to O1.", "unstable_mode_per_cm": "392i", "that_mode_mostly_changes": ["O12–H24", "O6–H24"], "free_energy_at_25_C_kJ_per_mol": {"ωB97M-V": 73.9, "PBE0-D3(BJ)": 72.3, "r²SCAN-D4": 65.4, "LC-ωPBE-D3(BJ)": 73.4, "ωB97M-V in C-PCM": 70.3}, "energy_without_thermal_terms_by_ωB97M-V_kJ_per_mol": 28.8, "centre": "Si2", "centre's_charge": 1.78, "centre's_neighbours": [{"atoms": "Si2–C5", "group": "CH₃, which leaves", "length_ang": 1.852, "bond_order": 0.81, "charge": -0.92}, {"atoms": "Si2–O1", "group": "OH₂", "length_ang": 1.852, "bond_order": 0.43, "charge": -0.7, "hydrogen_bonds_accepted": 0, "angle_from_the_leaving_atom": 93}, {"atoms": "Si2–O3", "group": "OH", "length_ang": 1.648, "bond_order": 0.77, "charge": -0.9, "hydrogen_bonds_accepted": 0, "angle_from_the_leaving_atom": 124}, {"atoms": "Si2–O4", "group": "OH", "length_ang": 1.653, "bond_order": 0.74, "charge": -0.9, "hydrogen_bonds_accepted": 1, "angle_from_the_leaving_atom": 118}, {"atoms": "Si2–O6", "group": "OH(O)", "length_ang": 2.067, "bond_order": 0.32, "charge": -0.41, "hydrogen_bonds_accepted": 0, "angle_from_the_leaving_atom": 86}], "other_changing_bonds": [{"atoms": "O1–H28", "length_ang": 1.03, "bond_order": 0.64}, {"atoms": "O6–H24", "length_ang": 1.165, "bond_order": 0.47}, {"atoms": "O12–H24", "length_ang": 1.262, "bond_order": 0.37}, {"atoms": "O14–H28", "length_ang": 1.522, "bond_order": 0.19}], "other_imaginary_modes_counted_as_real_per_cm": ["6i"]}, {"point": "intermediate 1", "what": "an adduct", "molecules": "SiCH₇SO₈⁻ + H₃O⁺ + 2 H₂O", "free_energy_at_25_C_kJ_per_mol": {"ωB97M-V": 59.6, "PBE0-D3(BJ)": 60.6, "r²SCAN-D4": 52.9, "LC-ωPBE-D3(BJ)": 60.5, "ωB97M-V in C-PCM": 61.9}, "energy_without_thermal_terms_by_ωB97M-V_kJ_per_mol": 4.4, "centre": "Si2", "centre's_charge": 1.78, "centre's_neighbours": [{"atoms": "Si2–C5", "group": "CH₃, which leaves", "length_ang": 1.863, "bond_order": 0.78, "charge": -0.93}, {"atoms": "Si2–O1", "group": "OH₂", "length_ang": 1.952, "bond_order": 0.35, "charge": -0.7, "hydrogen_bonds_accepted": 0, "angle_from_the_leaving_atom": 89}, {"atoms": "Si2–O3", "group": "OH", "length_ang": 1.666, "bond_order": 0.73, "charge": -0.91, "hydrogen_bonds_accepted": 0, "angle_from_the_leaving_atom": 120}, {"atoms": "Si2–O4", "group": "OH", "length_ang": 1.654, "bond_order": 0.75, "charge": -0.93, "hydrogen_bonds_accepted": 0, "angle_from_the_leaving_atom": 122}, {"atoms": "Si2–O6", "group": "O(O)", "length_ang": 1.852, "bond_order": 0.46, "charge": -0.49, "hydrogen_bonds_accepted": 1, "angle_from_the_leaving_atom": 90}]}, {"point": "saddle 2", "what": "Between the two ends of its descents, C5–O6 forms, Si2–C5 breaks, O6–O7 breaks, H25 moves from O4 to O13 and H26 moves from O13 to O10.", "unstable_mode_per_cm": "538i", "that_mode_mostly_changes": ["O6–O7", "C5–O6"], "free_energy_at_25_C_kJ_per_mol": {"ωB97M-V": 162.0, "PBE0-D3(BJ)": 137.4, "r²SCAN-D4": 101.8, "LC-ωPBE-D3(BJ)": 179.4, "ωB97M-V in C-PCM": 167.0}, "energy_without_thermal_terms_by_ωB97M-V_kJ_per_mol": 96.9, "centre": "Si2", "centre's_charge": 1.82, "centre's_neighbours": [{"atoms": "Si2–C5", "group": "CH₃, which leaves", "length_ang": 2.04, "bond_order": 0.52, "charge": -0.81}, {"atoms": "Si2–O1", "group": "OH", "length_ang": 1.674, "bond_order": 0.71, "charge": -0.92, "hydrogen_bonds_accepted": 0, "angle_from_the_leaving_atom": 94}, {"atoms": "Si2–O3", "group": "OH", "length_ang": 1.708, "bond_order": 0.62, "charge": -0.85, "hydrogen_bonds_accepted": 1, "angle_from_the_leaving_atom": 94}, {"atoms": "Si2–O4", "group": "OH", "length_ang": 1.739, "bond_order": 0.57, "charge": -0.83, "hydrogen_bonds_accepted": 1, "angle_from_the_leaving_atom": 168}, {"atoms": "Si2–O6", "group": "O(O)", "length_ang": 1.685, "bond_order": 0.65, "charge": -0.52, "hydrogen_bonds_accepted": 0, "angle_from_the_leaving_atom": 73}], "other_changing_bonds": [{"atoms": "O4–H25", "length_ang": 1.41, "bond_order": 0.25}, {"atoms": "C5–O6", "length_ang": 2.226, "bond_order": 0.24}, {"atoms": "O6–O7", "length_ang": 1.707, "bond_order": 0.65}, {"atoms": "O13–H25", "length_ang": 1.073, "bond_order": 0.58}]}, {"point": "the products' complex", "molecules": "SiCH₆O₄ + HSO₄⁻ + H₃O⁺ + 2 H₂O", "free_energy_at_25_C_kJ_per_mol": {"ωB97M-V": -331.1, "PBE0-D3(BJ)": -332.4, "r²SCAN-D4": -326.6, "LC-ωPBE-D3(BJ)": -336.1, "ωB97M-V in C-PCM": -336.7}, "energy_without_thermal_terms_by_ωB97M-V_kJ_per_mol": -394.3, "centre": "Si2", "centre's_charge": 1.96, "centre's_neighbours": [{"atoms": "Si2–C5", "group": "CH₃(O), which leaves", "length_ang": 2.745, "bond_order": 0, "charge": -0.22}, {"atoms": "Si2–O1", "group": "OH", "length_ang": 1.646, "bond_order": 0.7, "charge": -0.87, "hydrogen_bonds_accepted": 1}, {"atoms": "Si2–O3", "group": "OH", "length_ang": 1.618, "bond_order": 0.8, "charge": -0.92, "hydrogen_bonds_accepted": 0}, {"atoms": "Si2–O4", "group": "OH", "length_ang": 1.626, "bond_order": 0.78, "charge": -0.91, "hydrogen_bonds_accepted": 0}, {"atoms": "Si2–O6", "group": "O(C)", "length_ang": 1.644, "bond_order": 0.68, "charge": -0.73, "hydrogen_bonds_accepted": 1}]}], "barrier": {"at_25_C_kJ_per_mol": {"ωB97M-V": 162.0, "PBE0-D3(BJ)": 137.4, "r²SCAN-D4": 101.8, "LC-ωPBE-D3(BJ)": 179.4, "ωB97M-V in C-PCM": 167.0}, "range_over_the_methods_kJ_per_mol": 77.6, "that_range_as_percent_of_ωB97M-V's_barrier": 48, "by_ωB97M-V_it_runs": "from the separate reactants to saddle 2", "its_parts_by_ωB97M-V_kJ_per_mol": {"energy_in_a_vacuum": 117.9, "the_continuum": -21.0, "zero_point_energy": 7.1, "thermal_enthalpy": -4.9, "minus_T_times_entropy": 62.9}, "the_same_rise_by_the_structures'_B3LYP-D4_kJ_per_mol": 133.4}, "rates": [{"celsius": 25, "barrier_by_ωB97M-V_kJ_per_mol": 162.0, "log10_of_the_rate_per_second_with_1_mol_per_L_of_etchant_with_its_parts_together": {"ωB97M-V": -15.6, "PBE0-D3(BJ)": -11.3, "r²SCAN-D4": -5.0, "LC-ωPBE-D3(BJ)": -18.6, "ωB97M-V in C-PCM": -16.5}}, {"celsius": 80, "barrier_by_ωB97M-V_kJ_per_mol": 173.7, "log10_of_the_rate_per_second_with_1_mol_per_L_of_etchant_with_its_parts_together": {"ωB97M-V": -12.8, "PBE0-D3(BJ)": -9.2, "r²SCAN-D4": -3.9, "LC-ωPBE-D3(BJ)": -15.4, "ωB97M-V in C-PCM": -13.6}}, {"celsius": 130, "barrier_by_ωB97M-V_kJ_per_mol": 184.5, "log10_of_the_rate_per_second_with_1_mol_per_L_of_etchant_with_its_parts_together": {"ωB97M-V": -11.0, "PBE0-D3(BJ)": -7.8, "r²SCAN-D4": -3.2, "LC-ωPBE-D3(BJ)": -13.2, "ωB97M-V in C-PCM": -11.6}}], "net_reaction": {"about": "That bond's reaction with the neutral reagent, between separate molecules in the continuum with no explicit water, each at 1 mol/L but for water, which is pure. The path's own products may differ from these, as by taking up water. Against eight measured equilibria, ωB97M-V's net reactions are 28 kJ/mol (109%) too favourable for the four in which HF replaces a borate's OH, and 6 (47%) off on average for the rest.", "smiles": "C[Si](O)(O)O + O=S(=O)(O)OO >> CO[Si](O)(O)O + O=S(=O)(O)O", "free_energy_at_25_C_kJ_per_mol": {"ωB97M-V": -348.9, "PBE0-D3(BJ)": -342.1, "r²SCAN-D4": -337.6, "LC-ωPBE-D3(BJ)": -351.2, "CCSD(T)": -355.9, "ωB97M-V in C-PCM": -350.0}, "energy_without_thermal_terms_by_ωB97M-V_kJ_per_mol": -355.8}, "other_saddles_or_held_points": {"about": "These are the structures' own B3LYP-D4 energies, with no thermal terms, above the reactants' complex. None is on the paths above.", "list": [{"between": ["the reactants' complex", "an adduct"], "is_a_saddle": true, "energy_kJ_per_mol": 76.1, "changing_bonds_ang": ["O–H 1.22", "Si–O 2.27", "O–H 1.19"]}, {"between": ["the reactants' complex", "an adduct"], "is_a_saddle": true, "energy_kJ_per_mol": 132.4, "changing_bonds_ang": ["Si–O 2.33"]}, {"between": ["the products' complex", "an adduct"], "is_a_saddle": true, "energy_kJ_per_mol": 138.1, "changing_bonds_ang": ["Si–C 2.04", "C–O 2.23", "O–O 1.70", "O–H 1.53", "O–H 1.03"]}, {"between": ["the reactants' complex", "the products' complex"], "is_a_saddle": true, "energy_kJ_per_mol": 153.2, "changing_bonds_ang": ["Si–C 2.04", "C–O 2.25", "O–O 1.69", "O–H 1.53", "O–H 1.03"]}]}, "starts_in_the_search": 6331, "series": ["Si–CH₃, with OH or F on the centre, in which what changes is the number of F groups on the centre", "Si–CH₃, with OH or OSiH₃ on the centre, in which what changes is the number of OSiH₃ groups on the centre", "Si–CH₃, with OH or CH₃ on the centre, in which what changes is the number of CH₃ groups on the centre", "Si(OH)₃ bound to an organic group, in which what changes is the group that leaves", "Si(OH)₃ bound to a bridging C, in which what changes is the group that leaves", "Si(OH)₃–CH₃ with each etchant"], "structures_ang": {"the separate cluster": ["C -1.303 -0.130 0.599", "Si 0.368 -0.042 -0.171", "O 1.531 -0.867 0.659", "O 0.465 -0.794 -1.636", "O 0.737 1.563 -0.290", "H -1.301 0.343 1.595", "H -1.620 -1.178 0.714", "H -2.048 0.391 -0.025", "H 1.711 -0.606 1.575", "H -0.128 -0.497 -2.342", "H 1.587 1.818 -0.679"], "the reactants' complex": ["O -0.133 1.483 -0.998", "Si 1.191 0.685 -1.576", "O 2.022 0.231 -0.201", "O 0.669 -0.623 -2.413", "C 2.226 1.717 -2.691", "O -2.571 0.361 -1.187", "O -2.577 -0.232 0.123", "S -2.209 -1.862 0.027", "O -2.278 -2.182 1.445", "O -0.870 -1.938 -0.531", "O -3.240 -2.455 -0.793", "O 0.096 -2.134 2.863", "O -0.969 1.621 1.619", "O 1.043 0.123 2.216", "H -0.234 1.729 -0.052", "H 2.889 -0.195 -0.297", "H 0.059 -1.210 -1.917", "H 2.575 2.621 -2.168", "H 3.107 1.153 -3.036", "H 1.649 2.028 -3.576", "H -1.672 0.799 -1.205", "H 0.640 -2.881 2.566", "H 0.688 -0.826 2.457", "H -0.757 -2.219 2.377", "H -1.724 1.056 1.361", "H -1.322 2.326 2.185", "H 0.235 0.729 2.102", "H 1.468 0.094 1.299"], "saddle 1": ["O 1.593 -0.781 -1.922", "Si 0.230 -0.262 -0.781", "O -0.822 -0.109 -2.040", "O 1.073 1.084 -0.321", "C 0.377 -1.791 0.254", "O -1.329 0.250 0.477", "O -2.401 1.076 -0.004", "S -2.144 2.721 0.283", "O -0.853 3.021 -0.322", "O -2.161 2.869 1.725", "O -3.292 3.246 -0.418", "O -0.906 0.517 2.848", "O 1.667 0.975 2.454", "O 1.507 -3.126 -2.926", "H 1.849 -0.156 -2.623", "H -1.711 0.222 -1.834", "H 0.514 1.887 -0.224", "H -0.222 -2.596 -0.201", "H 1.424 -2.125 0.297", "H 0.016 -1.644 1.280", "H 1.627 1.004 1.473", "H 1.960 -3.768 -2.354", "H -1.303 1.375 3.085", "H -1.192 0.374 1.627", "H 0.089 0.676 2.823", "H 2.258 0.235 2.663", "H 0.592 -3.447 -2.987", "H 1.558 -1.725 -2.333"], "intermediate 1": ["O 2.040 -1.543 -1.890", "Si 0.911 -0.393 -0.790", "O -0.343 -0.783 -1.816", "O 1.927 0.821 -1.272", "C 1.293 -1.488 0.668", "O -0.123 0.682 0.308", "O -0.811 1.740 -0.409", "S -0.283 3.224 0.116", "O 1.146 3.251 -0.160", "O -0.587 3.286 1.539", "O -1.098 4.072 -0.724", "O -1.993 -0.129 1.812", "O -2.747 2.072 2.698", "O 1.145 -3.966 -2.324", "H 2.295 -1.170 -2.750", "H -1.195 -0.369 -1.616", "H 1.749 1.707 -0.898", "H 1.072 -2.537 0.416", "H 2.367 -1.423 0.903", "H 0.727 -1.225 1.573", "H -3.591 2.360 2.315", "H 1.484 -4.602 -1.673", "H -2.368 0.778 2.225", "H -1.197 0.137 1.202", "H -1.643 -0.678 2.537", "H -2.056 2.651 2.294", "H 0.180 -3.997 -2.220", "H 1.699 -2.478 -2.061"], "saddle 2": ["O 1.529 2.037 2.156", "Si 1.028 1.301 0.739", "O -0.465 1.874 0.137", "O 0.267 0.016 1.630", "C 2.156 2.509 -0.457", "O 1.912 0.302 -0.291", "O 1.678 -1.381 -0.138", "S 1.150 -2.043 -1.463", "O 0.267 -1.084 -2.148", "O 0.394 -3.192 -0.921", "O 2.274 -2.432 -2.293", "O -3.216 -1.396 0.305", "O -0.839 -2.161 1.198", "O -1.782 0.179 -1.245", "H 2.049 2.847 2.060", "H -0.420 2.681 -0.399", "H -0.134 0.323 2.456", "H 3.226 2.484 -0.218", "H 1.999 2.403 -1.537", "H 1.733 3.477 -0.130", "H -1.777 -1.945 0.918", "H -1.025 -0.400 -1.605", "H -3.804 -0.956 0.943", "H -3.764 -2.056 -0.151", "H -0.330 -1.227 1.338", "H -0.409 -2.647 0.430", "H -2.375 -0.398 -0.670", "H -1.324 0.884 -0.647"], "the products' complex": ["O 1.284 0.037 -2.032", "Si 1.883 -0.712 -0.693", "O 1.220 -2.149 -0.361", "O 3.480 -0.874 -0.957", "C 1.859 1.677 0.657", "O 1.494 0.288 0.552", "O 0.225 -0.724 2.610", "S -1.261 -1.101 2.192", "O -1.977 0.152 1.958", "O -1.140 -1.893 0.949", "O -1.760 -1.865 3.314", "O -1.236 0.865 -1.973", "O -1.488 2.175 0.182", "O -2.399 -1.321 -1.416", "H 1.586 -0.225 -2.916", "H 0.343 -2.163 0.095", "H 4.016 -1.415 -0.357", "H 1.379 2.077 1.558", "H 2.951 1.775 0.744", "H 1.504 2.230 -0.224", "H 0.724 -0.298 1.845", "H -3.358 -1.231 -1.298", "H -0.270 0.613 -2.052", "H -1.337 1.445 -1.115", "H -1.655 1.473 0.856", "H -2.279 2.737 0.188", "H -2.039 -1.552 -0.526", "H -1.748 -0.018 -1.781"]}, "run_times": ["search by a learned potential (OrbMol-v2) plus a model of solvation (28 atoms): 1,051 s on 32 vCPUs (AMD EPYC).", "convergence of saddles, with the descents to their ends, by B3LYP-D4 in C-PCM water, in PySCF, 11 runs (28 atoms): 42 to 2,171 s each on 16 vCPUs (AMD EPYC, Intel Xeon).", "relaxation of the lowest candidates by B3LYP-D4 in C-PCM water, in PySCF, 3 runs (28 atoms): 407 to 558 s each on 16 vCPUs (AMD EPYC, Intel Xeon).", "vibrations by B3LYP-D4 in C-PCM water, in PySCF, 5 runs (28 atoms): 557 to 841 s each on 32 vCPUs (AMD EPYC).", "def2-TZVPD single points in PySCF, in four functionals in SMD water, and in ωB97M-V also in C-PCM and a vacuum, 8 runs (28 atoms): 665 to 1,233 s each on 8 vCPUs (AMD EPYC, Intel Xeon).", "search by a learned potential (OrbMol-v2) plus a model of solvation, 3 runs (11 to 17 atoms): 44 to 750 s each on 16 vCPUs (AMD EPYC).", "relaxation of the lowest candidates by B3LYP-D4 in C-PCM water, in PySCF, 4 runs (7 to 12 atoms): 51 to 115 s each on 4 vCPUs (AMD EPYC, Intel Xeon).", "vibrations by B3LYP-D4 in C-PCM water, in PySCF, 4 runs (7 to 12 atoms): 86 to 253 s each on 4 vCPUs (AMD EPYC, Intel Xeon).", "relaxation of the lowest candidates by B3LYP-D4 in C-PCM water, in PySCF (17 atoms): 199 s on 8 vCPUs (AMD EPYC).", "vibrations by B3LYP-D4 in C-PCM water, in PySCF (17 atoms): 281 s on 16 vCPUs (AMD EPYC).", "search by a learned potential (OrbMol-v2) plus a model of solvation, 2 runs (7 to 8 atoms): 141 to 193 s each on 4 vCPUs (AMD EPYC).", "def2-TZVPD single points in PySCF, in four functionals in SMD water, and in ωB97M-V also in C-PCM and a vacuum, 5 runs (7 to 17 atoms): 83 to 347 s each on 4 vCPUs (AMD EPYC)."]}